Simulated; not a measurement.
{"formula": "Ta3AuN", "space_group": "Cmcm", "property": "Bader charges", "method": {"name": "r²SCAN, with Bader's analysis of the density", "program": "our DFT code", "known_error": "In our tests on over 100 crystals, our DFT code's and VASP's mean charges of an element differed by 0.01 e in the median, and by about 0.3 e at most, in perchlorates, where our DFT code's match a calculation with all the electrons."}, "notes": ["Sites are numbered by element in the order of the structure's list, and are given only where an element's atoms differ by 0.05 e or more.", "A Bader charge is not an oxidation state: in a salt it's usually smaller, and in an alloy it also counts how the atoms share the space.", "Our own script averages the atoms' charges, and gives any maximum of the density on a bond between two like atoms of a non-metal or metalloid to those atoms.", "Electrons between the atoms, as in an electride, count as an atom's unless the density has a maximum there.", "The values leave out spin–orbit coupling."], "structure": {"cell": {"a": 3.083, "b": 10.954, "c": 8.908}, "sites": [["Ta", "4c", 0, 0.0285, 0.25], ["Ta", "8f", 0, 0.3703, 0.0263], ["Au", "4c", 0, 0.7545, 0.25], ["N", "4a", 0, 0, 0]], "relaxed_in": "r²SCAN", "starting_structure": "a calculated one from the Alexandria database"}, "values": {"mean_charges_e": {"Ta": 1.15, "Au": -1.55, "N": -1.89}, "charges_of_unlike_sites_e": {"Ta1": 0.95, "Ta2": 1.24}, "mean_basin_volumes_Å3": {"Ta": 14.6, "Au": 21.5, "N": 9.8}}, "ground_state": {"method": "r²SCAN", "program": "our DFT code", "energy_above_hull_meV_per_atom": 70, "magnetic_order": "none"}, "run_times": {"this_property": ["Our DFT code, r²SCAN single point with Bader charges (10 atoms, 648 k-points): 46 s on 4 vCPUs (AMD EPYC)."]}}